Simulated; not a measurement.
{"material": "amorphous Tb₀.₈B₀.₂O₁.₅ on 4H-SiC", "family": "amorphous insulators on GaN and silicon carbide", "design": {"channel": "4H-SiC", "host": "Tb", "guest": "B", "share": 0.2, "nitrogen": 0}, "what": "one cell of amorphous Tb₀.₈B₀.₂O₁.₅", "formula": "Tb32B8O60", "method": "Quenched from the melt with the learned potential PET-MAD, which also gave the vibrations, and relaxed with its cell in r²SCAN (our DFT code). The gap with vibrations is from one snapshot, so its difference from the gap at rest is noisy. A gap is at Γ. It passes over one filled level for every 20 anions, and up to as many empty ones that are spread over fewer than ten atoms. The optical permittivity is from r²SCAN in VASP.", "check_against_measurements": {"summary": "Barriers for holes were compared with 18 photoemission values from three groups, mostly of simple oxides on GaN. A change of insulator within one group's values was 0.63 eV off, against 1.03 eV for predicting no change, but among the metal oxides alone it was hardly better than predicting no change. Barriers for electrons failed the same check (1.6 eV off, no better than no change), and oxynitrides, the interface's own dipole and the other properties are unchecked.", "properties": {"barrier for holes": {"bar": "missed, with an error in a change of 0.63 eV, where 0.5 was allowed and predicting no change gives 1.03", "least_change_taken_as_resolved": "0.65 eV"}}, "failed": {"barrier for electrons": "an error in a change of 1.63 eV, against a bar of 0.50 and 1.60 for predicting no change"}}, "known_limit": "Against 12 measured cases on GaN and SiC, ten of this method's conduction edges were within about 0.8 eV, as often high as low. MgO's was about 3 eV too low, and that of an oxide of Al and Ti 1.5 eV too high. So a change in the barrier for electrons between insulators was no better than predicting none. Where our DFT code holds a lanthanide's 4f shell in the core, it uses pslibrary's PAW files with an added f projector. That projector was set by agreement with VASP, so a repeat in VASP isn't wholly independent.", "caveats": ["The learned potential treated Tb as Y. DFT has Tb with its 4f shell in the core, so the edges leave out any 4f levels.", "By our own rule, a cell is partly crystallised if its cations' strongest Bragg peak is over half a perfect crystal's. Glassy ones have 0.15 to 0.4 of it, and some lie between.", "The hybrid's gaps of these glasses can miss those of real films by about 2 eV either way. Silica's is 9.9 eV against a measured 8.9 (Afanas'ev and Stesmans, 2000), and MgO's barriers on GaN are 2.3 eV for holes and 0.1 for electrons, against a measured 1.2 and 2.8 (Supardan and colleagues, 2019)."], "quench_ps": 13.8, "partly_crystallised": false, "density_g_cm3": 7.165, "optical_permittivity_zz": 3.596, "gap_ev": {"r2scan": 4.242, "hse06": 5.266, "dielectric_dependent_pbe0": 6.254, "dielectric_dependent_pbe0_with_vibrations": 6.167}, "cations": {"B": {"anions_around": 3.125, "median_bond_angstrom": 1.386}, "Tb": {"anions_around": 6.594, "median_bond_angstrom": 2.304}}, "largest_force_left_ev_angstrom": 0.031, "structure_from_learned_potential": {"lattice_angstrom": [[11.289, 0.0, 0.0], [0.0, 11.289, 0.0], [0.0, 0.0, 11.289]], "sites_fractional": [["Tb", 0.1565, 0.4388, 0.9059], ["Tb", 0.2752, 0.4672, 0.2989], ["O", 0.7418, 0.3222, 0.9615], ["B", 0.2677, 0.7142, 0.1968], ["B", 0.9582, 0.1081, 0.1829], ["O", 0.2417, 0.076, 0.7448], ["Tb", 0.4492, 0.9097, 0.3311], ["B", 0.7385, 0.9901, 0.5552], ["O", 0.9863, 0.1102, 0.0536], ["O", 0.8182, 0.4423, 0.7401], ["Tb", 0.4475, 0.6517, 0.8309], ["O", 0.4557, 0.0058, 0.1611], ["Tb", 0.8299, 0.3768, 0.1231], ["Tb", 0.8639, 0.9335, 0.0062], ["O", 0.612, 0.8131, 0.3814], ["O", 0.0432, 0.4552, 0.2984], ["O", 0.4911, 0.3557, 0.5384], ["Tb", 0.5342, 0.6976, 0.5242], ["O", 0.6259, 0.0029, 0.6016], ["O", 0.0374, 0.8167, 0.487], ["Tb", 0.4176, 0.4267, 0.031], ["Tb", 0.074, 0.2777, 0.6202], ["Tb", 0.7763, 0.8783, 0.3056], ["O", 0.232, 0.7409, 0.0852], ["O", 0.5384, 0.7834, 0.7039], ["O", 0.676, 0.551, 0.4811], ["O", 0.2281, 0.9236, 0.3312], ["O", 0.5122, 0.7132, 0.0008], ["Tb", 0.2345, 0.7589, 0.4442], ["O", 0.7668, 0.0317, 0.4433], ["Tb", 0.0205, 0.9513, 0.6454], ["O", 0.9862, 0.1862, 0.7637], ["B", 0.6497, 0.3852, 0.9127], ["O", 0.7221, 0.0753, 0.864], ["B", 0.3139, 0.1645, 0.7033], ["Tb", 0.0348, 0.599, 0.1186], ["Tb", 0.6992, 0.6844, 0.0376], ["Tb", 0.8004, 0.2264, 0.3982], ["O", 0.0654, 0.7429, 0.7256], ["Tb", 0.2086, 0.1072, 0.3922], ["O", 0.601, 0.227, 0.3499], ["O", 0.3981, 0.834, 0.508], ["Tb", 0.9606, 0.5726, 0.7319], ["Tb", 0.8453, 0.5424, 0.3776], ["Tb", 0.6478, 0.4359, 0.6463], ["Tb", 0.5378, 0.1449, 0.8878], ["O", 0.9434, 0.6285, 0.5346], ["O", 0.3862, 0.5601, 0.4384], ["O", 0.6068, 0.4891, 0.9588], ["O", 0.2723, 0.2675, 0.6554], ["O", 0.1979, 0.259, 0.9695], ["O", 0.0761, 0.1033, 0.5311], ["O", 0.0511, 0.6053, 0.9212], ["O", 0.406, 0.0893, 0.4095], ["O", 0.4348, 0.1379, 0.7052], ["O", 0.7249, 0.2535, 0.5885], ["O", 0.8954, 0.2139, 0.2204], ["Tb", 0.5388, 0.1686, 0.5301], ["B", 0.9584, 0.7296, 0.4669], ["O", 0.3374, 0.4916, 0.8598], ["O", 0.3732, 0.7494, 0.2412], ["Tb", 0.6753, 0.9003, 0.7765], ["O", 0.9969, 0.801, 0.0724], ["O", 0.4941, 0.9607, 0.8719], ["O", 0.7284, 0.8476, 0.1262], ["O", 0.0962, 0.4432, 0.7217], ["Tb", 0.1196, 0.2808, 0.1407], ["Tb", 0.1234, 0.7925, 0.9124], ["O", 0.1836, 0.6583, 0.271], ["O", 0.4758, 0.2465, 0.0355], ["O", 0.9062, 0.9942, 0.2069], ["O", 0.0014, 0.4085, 0.0528], ["O", 0.4953, 0.5546, 0.6691], ["O", 0.4521, 0.4172, 0.2217], ["O", 0.208, 0.9618, 0.0123], ["O", 0.3139, 0.7923, 0.8429], ["O", 0.8204, 0.9331, 0.6263], ["O", 0.5997, 0.3294, 0.8139], ["Tb", 0.11, 0.9244, 0.1749], ["Tb", 0.1146, 0.0995, 0.9008], ["O", 0.7749, 0.7856, 0.8938], ["O", 0.2315, 0.466, 0.1058], ["O", 0.892, 0.7331, 0.3621], ["O", 0.1639, 0.3968, 0.4634], ["Tb", 0.451, 0.1909, 0.2232], ["O", 0.0803, 0.1104, 0.243], ["Tb", 0.3315, 0.465, 0.6115], ["Tb", 0.8061, 0.2394, 0.7813], ["Tb", 0.3972, 0.8739, 0.0243], ["B", 0.0546, 0.4045, 0.4086], ["O", 0.2297, 0.6511, 0.6198], ["O", 0.7505, 0.3948, 0.3038], ["O", 0.8374, 0.5744, 0.1566], ["O", 0.2043, 0.8604, 0.6328], ["B", 0.1692, 0.746, 0.6642], ["O", 0.9543, 0.3604, 0.4653], ["O", 0.2694, 0.2607, 0.2722], ["Tb", 0.383, 0.9161, 0.7025], ["Tb", 0.5645, 0.4259, 0.3711], ["O", 0.0056, 0.9414, 0.8486]]}, "structure_after_r2scan": {"lattice_angstrom": [[11.044, 0.291, 0.146], [0.291, 11.32, -0.049], [0.146, -0.049, 11.377]], "sites_fractional": [["Tb", 0.1595, 0.442, 0.9117], ["Tb", 0.277, 0.4735, 0.2999], ["O", 0.785, 0.288, 0.944], ["B", 0.2711, 0.7175, 0.1915], ["B", 0.9541, 0.1178, 0.1845], ["O", 0.2328, 0.0721, 0.74], ["Tb", 0.4535, 0.9065, 0.3217], ["B", 0.7265, 0.9972, 0.5676], ["O", 0.9766, 0.0781, 0.0633], ["O", 0.854, 0.4155, 0.7095], ["Tb", 0.4317, 0.651, 0.8141], ["O", 0.4483, 0.0075, 0.1508], ["Tb", 0.817, 0.3924, 0.1114], ["Tb", 0.847, 0.9412, 0.0031], ["O", 0.6185, 0.7968, 0.3762], ["O", 0.0541, 0.4646, 0.2983], ["O", 0.491, 0.346, 0.5391], ["Tb", 0.5292, 0.6854, 0.5214], ["O", 0.6103, 0.9955, 0.6175], ["O", 0.0255, 0.8252, 0.4996], ["Tb", 0.4391, 0.449, 0.0311], ["Tb", 0.0426, 0.3055, 0.6274], ["Tb", 0.7801, 0.8735, 0.3046], ["O", 0.2256, 0.74, 0.0834], ["O", 0.5395, 0.7743, 0.6982], ["O", 0.6773, 0.5394, 0.4849], ["O", 0.226, 0.9267, 0.3342], ["O", 0.5054, 0.6792, 0.9905], ["Tb", 0.2295, 0.7688, 0.4482], ["O", 0.7404, 0.0209, 0.4506], ["Tb", 0.027, 0.9782, 0.6476], ["O", 0.9903, 0.1689, 0.7553], ["B", 0.6858, 0.3569, 0.9154], ["O", 0.7123, 0.0553, 0.8774], ["B", 0.3, 0.1648, 0.7011], ["Tb", 0.0321, 0.6104, 0.1291], ["Tb", 0.6981, 0.6847, 0.0427], ["Tb", 0.8098, 0.2066, 0.3772], ["O", 0.0799, 0.7329, 0.7308], ["Tb", 0.2044, 0.1169, 0.3905], ["O", 0.6073, 0.2192, 0.3393], ["O", 0.3985, 0.8397, 0.4999], ["Tb", 0.9549, 0.5844, 0.7425], ["Tb", 0.8444, 0.5415, 0.3781], ["Tb", 0.662, 0.419, 0.6433], ["Tb", 0.5228, 0.1418, 0.8854], ["O", 0.9301, 0.6401, 0.5448], ["O", 0.3895, 0.5592, 0.438], ["O", 0.6535, 0.4577, 0.9821], ["O", 0.2525, 0.2667, 0.657], ["O", 0.1783, 0.2573, 0.9722], ["O", 0.0605, 0.125, 0.5237], ["O", 0.0431, 0.6127, 0.9296], ["O", 0.4072, 0.0885, 0.3997], ["O", 0.4257, 0.1394, 0.7045], ["O", 0.7285, 0.2355, 0.5757], ["O", 0.9106, 0.2388, 0.1987], ["Tb", 0.5401, 0.159, 0.519], ["B", 0.9557, 0.7341, 0.4734], ["O", 0.3454, 0.483, 0.859], ["O", 0.3811, 0.7547, 0.2208], ["Tb", 0.6726, 0.8857, 0.7789], ["O", 0.9827, 0.8123, 0.0874], ["O", 0.4931, 0.9519, 0.8697], ["O", 0.7136, 0.8554, 0.1257], ["O", 0.1089, 0.4622, 0.7225], ["Tb", 0.1139, 0.2957, 0.1494], ["Tb", 0.1148, 0.7936, 0.9154], ["O", 0.1923, 0.6674, 0.2734], ["O", 0.4752, 0.2564, 0.031], ["O", 0.8798, 0.0365, 0.2477], ["O", 0.9981, 0.4281, 0.0579], ["O", 0.502, 0.5413, 0.6675], ["O", 0.4577, 0.4176, 0.2208], ["O", 0.2081, 0.9614, 0.0135], ["O", 0.3061, 0.8041, 0.8403], ["O", 0.8188, 0.9778, 0.6462], ["O", 0.6211, 0.3177, 0.8193], ["Tb", 0.1077, 0.9298, 0.1746], ["Tb", 0.1082, 0.0978, 0.9051], ["O", 0.7809, 0.7679, 0.8921], ["O", 0.2368, 0.4732, 0.1034], ["O", 0.9103, 0.7292, 0.3589], ["O", 0.1643, 0.4068, 0.4691], ["Tb", 0.452, 0.193, 0.2154], ["O", 0.0819, 0.116, 0.2386], ["Tb", 0.3272, 0.4579, 0.6167], ["Tb", 0.7996, 0.1894, 0.7633], ["Tb", 0.3941, 0.8674, 0.0215], ["B", 0.0591, 0.4117, 0.4077], ["O", 0.2692, 0.6614, 0.6365], ["O", 0.7536, 0.392, 0.3013], ["O", 0.8269, 0.5869, 0.1684], ["O", 0.2034, 0.8636, 0.634], ["B", 0.1872, 0.7492, 0.6757], ["O", 0.9536, 0.3678, 0.4532], ["O", 0.268, 0.2685, 0.2747], ["Tb", 0.3867, 0.9216, 0.6938], ["Tb", 0.5664, 0.4186, 0.3731], ["O", 0.9946, 0.9426, 0.8517]]}, "run_times": ["r²SCAN and HSE06 on the channel's crystal in our DFT code (8 atoms): 8 s on 16 vCPUs (Intel Xeon).", "melt, quench and vibrations of the glass with PET-MAD, 6 runs (100 atoms): 1,141 to 2,041 s each on 4 vCPUs (AMD EPYC, Intel Xeon).", "r²SCAN relaxation of the glass in our DFT code, 6 runs (100 atoms): 145 to 652 s each on 16 vCPUs (AMD EPYC).", "levels of the glass in our DFT code, once with HSE06 and twice with dielectric-dependent PBE0, 6 runs (100 atoms): 186 to 471 s each on 16 vCPUs (AMD EPYC, Intel Xeon).", "melt and quench of the insulator on the channel with PET-MAD, 10 runs (280 atoms): 829 to 5,136 s each on 16 vCPUs (AMD EPYC, Intel Xeon).", "r²SCAN relaxation of the stack in our DFT code, 10 runs (376 atoms): 219 to 445 s each on 16 vCPUs (AMD EPYC)."]}